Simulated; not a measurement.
{"formula": "Ti3Zn2In", "space_group": "P4/mmm", "property": "optical response and colour of a metal", "method": {"name": "r²SCAN", "program": "dft", "known_error": "In our tests on 21 metals, its reflectance near 633 nm missed the measured one by 4 percentage points in the median, but by 19 to 28 in copper, TiN and AuAl₂, and in an earlier test by 38 in VN."}, "notes": ["The spectrum is that of independent particles, without local fields or spin–orbit coupling. The free electrons' damping isn't calculated, but taken as 0.1 eV. The transitions between bands are smeared by 0.1 eV, and their lifetimes, which would smooth peaks and dips, are left out.", "A reflectance is a flat surface's at normal incidence, and the colour is that of its mirror reflection in daylight. They and ε are means over polarisations. The film is free-standing and has that mean ε, and the sunlight is AM1.5G. The sphere is far smaller than the wavelength, and a value for a range is a mean over photon energy.", "These are the figures of the magnetic order that is given, and can change much with that order. The plasma energy and colour can be far off if the moments are false.", "The lowest plasmon is taken as the first energy at which ε₁ rises through zero with an ε₂ under 2, or under 5 if that zero is sharp. The strongest peak of energy loss can lie far higher. Over 8 eV ε₁ often grazes zero, so the plasmon can be many eV wide, and another zero could have counted. Its energy hasn't been tested against measurement.", "The remaining notes are on the crystal's structure and ground state.", "r²SCAN can give a metal moments that are too large, or that the real one lacks, and can choose the wrong order."], "caution": "The crystal's structure or ground state is in some doubt; see the notes after the results.", "values": {"unscreened_plasma_energy_of_free_electrons_eV": 3.74, "least_unscreened_plasma_energy_over_polarisations_eV": 2.21, "polarisation_of_plasmon_and_onset": "across c", "lowest_plasmon_eV": 14.43, "interband_onset_eV": null, "reflectance_percent": {"450 nm": 51, "550 nm": 51, "633 nm": 53, "650 nm": 53}, "permittivity_at_633_nm": {"ε1": 0.77, "ε2": 20}, "interband_ε2": {"0.5 eV": 26, "0.75 eV": 23, "1 eV": 30, "1.25 eV": 29, "1.5 eV": 25, "2 eV": 19, "3 eV": 14, "5 eV": 9.5}, "colour_CIELAB": {"L*": 77, "a*": 1, "b*": 1, "C*": 2}, "sunlight_absorbed_by_an_opaque_piece_percent": 45, "daylight_through_a_10_nm_film_percent": 25, "width_of_hyperbolic_range_eV": 0.0, "absorption_of_a_small_sphere_in_water_um2_per_um3": {"400 to 700 nm": 15, "700 to 1350 nm": 5.1}, "mean_interband_ε2_from_800_to_2500_nm": 26}, "structure": {"cell": {"a": 2.878, "c": 12.069}, "sites": [["Ti", "1a", 0, 0, 0], ["Ti", "2g", 0, 0, 0.3119], ["Zn", "2h", 0.5, 0.5, 0.1576], ["In", "1d", 0.5, 0.5, 0.5]], "relaxed_in": "r²SCAN", "starting_structure": "a calculated one from the Alexandria database"}, "ground_state": {"method": "r²SCAN", "program": "dft", "energy_above_hull_meV_per_atom": 16, "magnetic_order": "antiferromagnetic", "kind_of_order_is_decided_in_this_method": false}, "notes_on_the_results": {"notes": ["The free electrons' plasma energy is 3.74 eV (4.3 across c and 2.2 along c). The plasmon is given for light polarised across c, where the crystal conducts best. That polarisation's ε₁ first rises through zero at 0.79 eV, but with an ε₂ of 24 that is too damped to count as a plasmon. The lowest zero that is sharp, or has little loss, is the plasmon at 14.43 eV.", "Up to 8 eV, the mean ε₂ of the transitions between bands has local peaks of 31 at 1.1 eV and 12 at 5.6 eV. For light polarised across c, the ε₂ of the transitions between bands is already over 1 at 0.3 eV, the lowest energy that is looked at, so no onset is given. A clear window, in which it stays under 1 just above the plasmon, is looked for only where the plasmon lies under 5 eV.", "At 633 nm, by axis, ε is 2.5 + 19i across c and −2.6 + 21i along c. Depending on the polarisation, it reflects 51% across c and 57% along c, a contrast of 6 points.", "The absorption of a small sphere of it in water has no strong, clear peak between 0.5 and 5 eV, but rises to 43 μm² per μm³ by 5 eV. The sphere's plasmon needs ε₁ near −3.5 and a small ε₂.", "From 1.73 eV to 2.75 eV, ε₁ is negative for one polarisation and positive for another, and that is the widest of several such stretches. But to count as hyperbolic it has to be larger in size than ε₂ in both, and no such range is 0.05 eV wide. Within that stretch it comes nearest at 2.62 eV, where ε is 2.6 + 18i across c and −1.9 + 13i along c.", "The remaining notes are on the crystal's structure and ground state.", "The magnetic order is undecided, since the lowest states are too close to rank with confidence."]}, "run_times": {"this_property": ["r²SCAN single point with independent-particle optics (12 atoms, 576 k-points, 288-point k-mesh for the optics, 165 bands, k·p interpolation between the k-points, spin-polarised): 85 s on 16 vCPUs (AMD EPYC)."]}}